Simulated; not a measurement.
{"formula": "Cu2Ga2SeS3", "space_group": "C2", "property": "point defect", "of": {"defect": "Mg on Cu's site"}, "method": {"name": "HSE06 supercell at one k-point, with the atoms held where r²SCAN left them after a search in PBEsol, and corrected for its size", "program": "VASP 6.6.1, with our DFT code for the band gap and the permittivities, and pydefect 0.10.1 for the correction", "known_error": "Twenty donors' levels were 0.13 eV from measured ones on average, but the eight deeper than 0.1 eV were 0.3 off and the worst 1.2."}, "notes": ["Charges from +1 to −1 were calculated, in a supercell of 48 atoms whose images lie 10.0 Å apart. There, at one mean-value k-point, away from Γ, VASP relaxed nine defect structures with PBEsol, and then, with r²SCAN, the best at each charge that the defect held. A relaxation stops, often at its first step in the second functional, once it is predicted to gain under 4 meV more in the first or 8 meV in the second, and that gain is counted. One that runs out of steps may have up to 50 meV left. The size correction (after Kumagai and Oba) uses a static permittivity of 9.9 to 10.7 by axis.", "Only the nearest neighbours are listed, so longer bonds may be left out.", "A shallow level's depth isn't the hybrid's own, since the model takes its mass and permittivity from the study in r²SCAN.", "The remaining notes are on the crystal's structure and ground state.", "r²SCAN puts Cu's and Ag's filled d levels too high, so such a compound's gap is typically 0.6 to 1.1 eV too narrow, and can close."], "structure": {"cell": {"a": 11.926, "b": 5.38, "c": 5.397, "beta": 116.67}, "sites": [["Cu", "4c", 0.1324, 0, 0.8679], ["Ga", "4c", 0.1267, 0.4804, 0.3825], ["Se", "2a", 0, 0.7444, 0], ["S", "2b", 0, 0.2353, 0.5], ["S", "4c", 0.2498, 0.2355, 0.2522]], "relaxed_in": "r²SCAN", "starting_structure": "a calculated one from the Open Quantum Materials Database"}, "values": {"host_band_gap_eV": 1.93, "stable_charges": [1, 0], "transition_levels": [{"charges": "+1/0", "above_valence_band_eV": 1.91, "below_conduction_band_eV": 0.02, "kind": "shallow donor"}]}, "ground_state": {"method": "r²SCAN", "program": "our DFT code", "energy_above_hull_meV_per_atom": 5, "magnetic_order": "none"}, "notes_on_the_results": {"notes": ["VASP then ran HSE06 on four of the defect's structures and on the perfect cell, with the atoms held. Those are the states that were stable in r²SCAN or might become so, and the hybrid hasn't tested any other charge. The valence-band top is the perfect cell's highest level, moved by r²SCAN's step from its k-point to the true top, and the gap of 1.9 eV is HSE06's by our DFT code.", "As the Fermi level rises through the gap, the defect's charge goes from +1 to 0. (+1/0) is shallow: no deeper state of its electron was found, and a hydrogen-like model with a calculated band mass of 0.17 free-electron masses binds it by roughly 0.022 eV. No negative state was found to be stable in the gap (though the crossing (+1/−1) lies only 0.16 eV inside the conduction band).", "Counting from the valence-band top, the study from r²SCAN's energies, in the same gap, has (+1/0) shallow, about 0.022 eV from the conduction-band bottom by a hydrogen-like model.", "At a charge of +1, it has 3 S at 2.41 Å and 1 Se at 2.50 Å, where Cu had 3 S at 2.29 Å and 1 Se at 2.43 Å.", "At a charge of −1 the extra electrons spread widely from each of the search's usual starting structures that settled in PBEsol, whose conduction band lies too low. So three distorted starting structures were relaxed again at a k-point where that band lies 0.33 eV higher. The lowest structure that kept those electrons localised was relaxed in r²SCAN at the usual k-point, and kept them there too."]}, "run_times": {"this_property": ["Our DFT code, r²SCAN single point (8 atoms, 60 k-points): 6 s on 4 vCPUs (AMD EPYC).", "Our DFT code, HSE06 single point (8 atoms, 5×5×5 k-mesh): 72 s on 16 vCPUs (AMD EPYC).", "Our DFT code, r²SCAN single point with band energies (8 atoms, 128 k-points, bands at 4 k-points): 9 s on 4 vCPUs (AMD EPYC).", "Our DFT code, r²SCAN DFPT Γ-point phonons, permittivity and Born charges with their ground state (8 atoms, 128 k-points, 432-point k-mesh for the density and further k-points of its own for the field's response): 2.0 min on 16 vCPUs (AMD EPYC).", "pydefect, finite-size charge corrections, 18 runs: 2 to 3 s each on 4 vCPUs (AMD EPYC), summing to 45 s.", "Its runs, timed or not, include those on the perfect crystal, and the semilocal search for the defect's structures."]}}